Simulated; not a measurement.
{"formula": "Ti2Mn2Fe2GeSi", "space_group": "P-4m2", "property": "magnetic moments under pressure", "method": {"name": "r²SCAN, from cells of slightly less and more volume with the shape and atoms relaxed, at 0 K", "program": "dft", "known_error": "In our tests of r²SCAN on three strongly magnetic metals, the net moment's fall with pressure was within 12% of the measured one in two of them, but three times too small in YFe₂, and in 29 crystals whose d ln m/d ln V was 1 or more, another meta-GGA found no magnetic order in half, and typically differed by a factor of two in the rest."}, "notes": ["The remaining notes are on the crystal's structure and ground state.", "r²SCAN puts the magnetic metals Cr, Fe and Co too low in energy beside many of their compounds, so one that has been made can seem unstable, most of all where that element is among its competing phases.", "r²SCAN can give a metal moments that are too large, or that the real one lacks, and can choose the wrong order."], "caution": "The crystal's structure or ground state is in some doubt; see the notes after the results.", "structure": {"cell": {"a": 4.21, "c": 5.991}, "sites": [["Ti", "1a", 0, 0, 0], ["Ti", "1c", 0.5, 0.5, 0.5], ["Mn", "2g", 0, 0.5, 0.257], ["Fe", "2g", 0, 0.5, 0.7432], ["Ge", "1b", 0.5, 0.5, 0], ["Si", "1d", 0, 0, 0.5]], "relaxed_in": "r²SCAN", "starting_structure": "a calculated one from the Open Quantum Materials Database"}, "values": {"log_moment_slope_with_log_volume": 1.21, "hydrostatic_bulk_modulus_GPa": 128}, "ground_state": {"method": "r²SCAN", "program": "dft", "energy_above_hull_meV_per_atom": 177, "magnetic_order": "ferrimagnetic", "kind_of_order_is_decided_in_this_method": false}, "notes_on_the_results": {"notes": ["With 2% less and more volume (steps of 0.02 in ln V), and the shape and atoms relaxed, in the same magnetic order, the pressure changes by +2.65 and −2.48 GPa, which is a bulk modulus of 128 GPa. Each 1% of volume changes a by 0.36% and c by 0.27%.", "The integral of the spin density's size, which is 1.81 μB per atom, changes by −2.49% when squeezed and by +2.34% when stretched, so d ln m/d ln V is 1.21. The net moment changes by −0.194 and +0.162 μB per formula unit.", "The remaining notes are on the crystal's structure and ground state.", "The magnetic order is undecided, since the lowest states are too close to rank with confidence."]}, "run_times": {"this_property": ["r²SCAN relaxation in a fixed cell, 7 runs (8 atoms, 810 k-points, spin-polarised): from 17 s (1 step) to 25 s (2 steps) on 16 vCPUs, summing to 2.4 min."]}}